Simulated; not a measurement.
{"series": "on α-cristobalite SiO₂(101) with 4.9 single silanols per nm²: first MCl₄ binds at O–H and loses Cl as HCl; and in this step NH₃ replaces the grafted group's Cl with NH₂, releasing HCl", "what_changes": "the central atom M", "about": "These values are gathered from the members' own records, and the series may have further members that aren't given here. A pair of members is compared in the methods that have both. The methods disagree on it if two put it in opposite orders, each by more than any stated margin, and it's otherwise too close to tell if one is within that margin. Signs are counted likewise. A percentage is null where the mean size is within the margin. Agreement between methods doesn't show that they're right.", "quantities": [{"quantity": "the barrier from the lowest earlier minimum on the surface to the saddle, in eV", "methods_and_checks": ["Plane-wave PAW DFT on slabs in VASP 6.6.1, with no zero-point terms. A learned potential proposed the structures, r²SCAN+rVV10 converged them, and any other method is a single point on those. This sort of step missed our check against measurements. Against 4 measured apparent activation energies, of silanes with silica's OH and of water with Al–CH₃, with zero-point terms added, r²SCAN+rVV10 was off by 0.27 eV on average (31% of their mean size), and too low in 2. On the same structures the error was 0.26 eV (30%) in HSE06-D3(BJ), 0.28 eV (33%) in rev-vdW-DF2, 0.48 eV (56%) in RPBE. Of 5 differences over 0.3 eV between those cases, r²SCAN+rVV10 had the right sign in 3, and was off by 0.45 eV (55%) on average. One reference was measured in supercritical CO₂, and one is our slope through two measured rates. No barrier of a metal precursor, or on a nitride, was checked. As a rough test of energies, one molecule's ligand exchanges in r²SCAN+rVV10 released this share of a whole cycle's measured heat, which includes the film's condensation: 72% for Al₂O₃. These checks, and any counts of repeated searches, are from calculations in our DFT code, another code. On our DFT code's structures for 81 cases, VASP's barriers and energies differed from that code's by a mean 0.016 eV in r²SCAN+rVV10 (1.4% of their mean size), by 0.009 eV or less in HSE06-D3(BJ) and RPBE (under 1%), and by 0.031 eV in rev-vdW-DF2 (3%). In the 38 quickest of 64 cases that were repeated whole, r²SCAN+rVV10's values differed by a median 0.013 eV (1%). But three of those searches ended with another path or site, and had values up to fourfold, or 1.5 eV, apart. RPBE has no dispersion term, so can put a state that dispersion binds, as it does a large adsorbed molecule, far too high. The methods' agreement is therefore also counted without it. A value “on a cluster” is a hybrid's on the slab, corrected to the named method on a cluster that is cut from it, and so isn't independent of that hybrid's."], "members": [{"member": "Ge", "r²SCAN+rVV10": 0.76, "CCSD(T) on a cluster": 0.86, "HSE06-D3(BJ)": 0.75, "rev-vdW-DF2": 0.72, "RPBE": 0.72, "ωB97M-V on a cluster": 0.92}, {"member": "Sn", "note": "Its own record lists a doubt.", "r²SCAN+rVV10": 1.4, "CCSD(T) on a cluster": 1.48, "HSE06-D3(BJ)": 1.4, "rev-vdW-DF2": 1.29, "RPBE": 1.34, "ωB97M-V on a cluster": 1.5}], "agreement": {"margin": 0.03, "all methods but CCSD(T) on a cluster and RPBE and ωB97M-V on a cluster": {"on_each_member's_sign": {"agree": 2, "disagree": 0}, "on_each_pair's_order": {"agree": 1, "disagree": 0}}, "all methods": {"on_each_member's_sign": {"agree": 2, "disagree": 0}, "on_each_pair's_order": {"agree": 1, "disagree": 0}}, "HSE06-D3(BJ) against r²SCAN+rVV10": {"on_each_member's_sign": {"agree": 2, "disagree": 0}, "on_each_pair's_order": {"agree": 1, "disagree": 0}, "mean_difference": -0.005, "mean_absolute_difference_as_percent_of_the_mean_size": 0.5, "mean_absolute_difference_in_changes_between_members_as_percent_of_their_mean_size": 1.6}, "rev-vdW-DF2 against r²SCAN+rVV10": {"on_each_member's_sign": {"agree": 2, "disagree": 0}, "on_each_pair's_order": {"agree": 1, "disagree": 0}, "mean_difference": -0.075, "mean_absolute_difference_as_percent_of_the_mean_size": 6.9, "mean_absolute_difference_in_changes_between_members_as_percent_of_their_mean_size": 10.9}, "CCSD(T) on a cluster against r²SCAN+rVV10": {"on_each_member's_sign": {"agree": 2, "disagree": 0}, "on_each_pair's_order": {"agree": 1, "disagree": 0}, "mean_difference": 0.09, "mean_absolute_difference_as_percent_of_the_mean_size": 8.3, "mean_absolute_difference_in_changes_between_members_as_percent_of_their_mean_size": 3.1}, "RPBE against r²SCAN+rVV10": {"on_each_member's_sign": {"agree": 2, "disagree": 0}, "on_each_pair's_order": {"agree": 1, "disagree": 0}, "mean_difference": -0.05, "mean_absolute_difference_as_percent_of_the_mean_size": 4.6, "mean_absolute_difference_in_changes_between_members_as_percent_of_their_mean_size": 3.1}, "ωB97M-V on a cluster against r²SCAN+rVV10": {"on_each_member's_sign": {"agree": 2, "disagree": 0}, "on_each_pair's_order": {"agree": 1, "disagree": 0}, "mean_difference": 0.13, "mean_absolute_difference_as_percent_of_the_mean_size": 12.0, "mean_absolute_difference_in_changes_between_members_as_percent_of_their_mean_size": 9.4}}}, {"quantity": "the largest rise on the whole way from the reactants to the products, any desorption included, in eV", "methods_and_checks": ["Plane-wave PAW DFT on slabs in VASP 6.6.1, with no zero-point terms. A learned potential proposed the structures, r²SCAN+rVV10 converged them, and any other method is a single point on those. This sort of step missed our check against measurements. Against 4 measured apparent activation energies, of silanes with silica's OH and of water with Al–CH₃, with zero-point terms added, r²SCAN+rVV10 was off by 0.27 eV on average (31% of their mean size), and too low in 2. On the same structures the error was 0.26 eV (30%) in HSE06-D3(BJ), 0.28 eV (33%) in rev-vdW-DF2, 0.48 eV (56%) in RPBE. Of 5 differences over 0.3 eV between those cases, r²SCAN+rVV10 had the right sign in 3, and was off by 0.45 eV (55%) on average. One reference was measured in supercritical CO₂, and one is our slope through two measured rates. No barrier of a metal precursor, or on a nitride, was checked. As a rough test of energies, one molecule's ligand exchanges in r²SCAN+rVV10 released this share of a whole cycle's measured heat, which includes the film's condensation: 72% for Al₂O₃. These checks, and any counts of repeated searches, are from calculations in our DFT code, another code. On our DFT code's structures for 81 cases, VASP's barriers and energies differed from that code's by a mean 0.016 eV in r²SCAN+rVV10 (1.4% of their mean size), by 0.009 eV or less in HSE06-D3(BJ) and RPBE (under 1%), and by 0.031 eV in rev-vdW-DF2 (3%). In the 38 quickest of 64 cases that were repeated whole, r²SCAN+rVV10's values differed by a median 0.013 eV (1%). But three of those searches ended with another path or site, and had values up to fourfold, or 1.5 eV, apart. RPBE has no dispersion term, so can put a state that dispersion binds, as it does a large adsorbed molecule, far too high. The methods' agreement is therefore also counted without it. A value “on a cluster” is a hybrid's on the slab, corrected to the named method on a cluster that is cut from it, and so isn't independent of that hybrid's."], "members": [{"member": "Ge", "r²SCAN+rVV10": 1.09, "CCSD(T) on a cluster": 0.88, "HSE06-D3(BJ)": 1.02, "rev-vdW-DF2": 1.01, "RPBE": 0.72, "ωB97M-V on a cluster": 1.01}, {"member": "Sn", "note": "Its own record lists a doubt.", "r²SCAN+rVV10": 1.9, "CCSD(T) on a cluster": 1.75, "HSE06-D3(BJ)": 1.82, "rev-vdW-DF2": 1.73, "RPBE": 1.34, "ωB97M-V on a cluster": 1.84}], "agreement": {"margin": 0.03, "all methods but CCSD(T) on a cluster and RPBE and ωB97M-V on a cluster": {"on_each_member's_sign": {"agree": 2, "disagree": 0}, "on_each_pair's_order": {"agree": 1, "disagree": 0}}, "all methods": {"on_each_member's_sign": {"agree": 2, "disagree": 0}, "on_each_pair's_order": {"agree": 1, "disagree": 0}}, "HSE06-D3(BJ) against r²SCAN+rVV10": {"on_each_member's_sign": {"agree": 2, "disagree": 0}, "on_each_pair's_order": {"agree": 1, "disagree": 0}, "mean_difference": -0.075, "mean_absolute_difference_as_percent_of_the_mean_size": 5.0, "mean_absolute_difference_in_changes_between_members_as_percent_of_their_mean_size": 1.2}, "rev-vdW-DF2 against r²SCAN+rVV10": {"on_each_member's_sign": {"agree": 2, "disagree": 0}, "on_each_pair's_order": {"agree": 1, "disagree": 0}, "mean_difference": -0.125, "mean_absolute_difference_as_percent_of_the_mean_size": 8.4, "mean_absolute_difference_in_changes_between_members_as_percent_of_their_mean_size": 11.1}, "CCSD(T) on a cluster against r²SCAN+rVV10": {"on_each_member's_sign": {"agree": 2, "disagree": 0}, "on_each_pair's_order": {"agree": 1, "disagree": 0}, "mean_difference": -0.18, "mean_absolute_difference_as_percent_of_the_mean_size": 12.0, "mean_absolute_difference_in_changes_between_members_as_percent_of_their_mean_size": 7.4}, "RPBE against r²SCAN+rVV10": {"on_each_member's_sign": {"agree": 2, "disagree": 0}, "on_each_pair's_order": {"agree": 1, "disagree": 0}, "mean_difference": -0.465, "mean_absolute_difference_as_percent_of_the_mean_size": 31.1, "mean_absolute_difference_in_changes_between_members_as_percent_of_their_mean_size": 23.5}, "ωB97M-V on a cluster against r²SCAN+rVV10": {"on_each_member's_sign": {"agree": 2, "disagree": 0}, "on_each_pair's_order": {"agree": 1, "disagree": 0}, "mean_difference": -0.07, "mean_absolute_difference_as_percent_of_the_mean_size": 4.7, "mean_absolute_difference_in_changes_between_members_as_percent_of_their_mean_size": 2.5}}}, {"quantity": "the saddle's energy from the gas, in eV", "methods_and_checks": ["Plane-wave PAW DFT on slabs in VASP 6.6.1, with no zero-point terms. A learned potential proposed the structures, r²SCAN+rVV10 converged them, and any other method is a single point on those. This sort of step missed our check against measurements. Against 4 measured apparent activation energies, of silanes with silica's OH and of water with Al–CH₃, with zero-point terms added, r²SCAN+rVV10 was off by 0.27 eV on average (31% of their mean size), and too low in 2. On the same structures the error was 0.26 eV (30%) in HSE06-D3(BJ), 0.28 eV (33%) in rev-vdW-DF2, 0.48 eV (56%) in RPBE. Of 5 differences over 0.3 eV between those cases, r²SCAN+rVV10 had the right sign in 3, and was off by 0.45 eV (55%) on average. One reference was measured in supercritical CO₂, and one is our slope through two measured rates. No barrier of a metal precursor, or on a nitride, was checked. As a rough test of energies, one molecule's ligand exchanges in r²SCAN+rVV10 released this share of a whole cycle's measured heat, which includes the film's condensation: 72% for Al₂O₃. These checks, and any counts of repeated searches, are from calculations in our DFT code, another code. On our DFT code's structures for 81 cases, VASP's barriers and energies differed from that code's by a mean 0.016 eV in r²SCAN+rVV10 (1.4% of their mean size), by 0.009 eV or less in HSE06-D3(BJ) and RPBE (under 1%), and by 0.031 eV in rev-vdW-DF2 (3%). In the 38 quickest of 64 cases that were repeated whole, r²SCAN+rVV10's values differed by a median 0.013 eV (1%). But three of those searches ended with another path or site, and had values up to fourfold, or 1.5 eV, apart. RPBE has no dispersion term, so can put a state that dispersion binds, as it does a large adsorbed molecule, far too high. The methods' agreement is therefore also counted without it. A value “on a cluster” is a hybrid's on the slab, corrected to the named method on a cluster that is cut from it, and so isn't independent of that hybrid's."], "members": [{"member": "Ge", "r²SCAN+rVV10": -0.13, "CCSD(T) on a cluster": 0.14, "HSE06-D3(BJ)": -0.08, "rev-vdW-DF2": -0.1, "RPBE": 0.43, "ωB97M-V on a cluster": 0.11}, {"member": "Sn", "note": "Its own record lists a doubt.", "r²SCAN+rVV10": 0.06, "CCSD(T) on a cluster": 0.18, "HSE06-D3(BJ)": 0.04, "rev-vdW-DF2": 0.03, "RPBE": 0.37, "ωB97M-V on a cluster": 0.22}], "agreement": {"margin": 0.03, "all methods but CCSD(T) on a cluster and RPBE and ωB97M-V on a cluster": {"on_each_member's_sign": {"agree": 1, "disagree": 0, "too_close_to_tell": 1}, "on_each_pair's_order": {"agree": 1, "disagree": 0}}, "all methods": {"on_each_member's_sign": {"agree": 0, "disagree": 1, "too_close_to_tell": 1}, "on_each_pair's_order": {"agree": 0, "disagree": 1}}, "HSE06-D3(BJ) against r²SCAN+rVV10": {"on_each_member's_sign": {"agree": 2, "disagree": 0}, "on_each_pair's_order": {"agree": 1, "disagree": 0}, "mean_difference": 0.015, "mean_absolute_difference_as_percent_of_the_mean_size": 36.8, "mean_absolute_difference_in_changes_between_members_as_percent_of_their_mean_size": 36.8}, "rev-vdW-DF2 against r²SCAN+rVV10": {"on_each_member's_sign": {"agree": 1, "disagree": 0, "too_close_to_tell": 1}, "on_each_pair's_order": {"agree": 1, "disagree": 0}, "mean_difference": 0.0, "mean_absolute_difference_as_percent_of_the_mean_size": 31.6, "mean_absolute_difference_in_changes_between_members_as_percent_of_their_mean_size": 31.6}, "CCSD(T) on a cluster against r²SCAN+rVV10": {"on_each_member's_sign": {"agree": 1, "disagree": 1}, "on_each_pair's_order": {"agree": 1, "disagree": 0}, "mean_difference": 0.195, "mean_absolute_difference_as_percent_of_the_mean_size": 205.3, "mean_absolute_difference_in_changes_between_members_as_percent_of_their_mean_size": 78.9}, "RPBE against r²SCAN+rVV10": {"on_each_member's_sign": {"agree": 1, "disagree": 1}, "on_each_pair's_order": {"agree": 0, "disagree": 1}, "mean_difference": 0.435, "mean_absolute_difference_as_percent_of_the_mean_size": 457.9, "mean_absolute_difference_in_changes_between_members_as_percent_of_their_mean_size": 131.6}, "ωB97M-V on a cluster against r²SCAN+rVV10": {"on_each_member's_sign": {"agree": 1, "disagree": 1}, "on_each_pair's_order": {"agree": 1, "disagree": 0}, "mean_difference": 0.2, "mean_absolute_difference_as_percent_of_the_mean_size": 210.5, "mean_absolute_difference_in_changes_between_members_as_percent_of_their_mean_size": 42.1}}}, {"quantity": "the adsorption energy, in eV", "methods_and_checks": ["Plane-wave PAW DFT on slabs in VASP 6.6.1, with no zero-point terms. A learned potential proposed the structures, r²SCAN+rVV10 converged them, and any other method is a single point on those. This sort of step missed our check against measurements. Against 4 measured apparent activation energies, of silanes with silica's OH and of water with Al–CH₃, with zero-point terms added, r²SCAN+rVV10 was off by 0.27 eV on average (31% of their mean size), and too low in 2. On the same structures the error was 0.26 eV (30%) in HSE06-D3(BJ), 0.28 eV (33%) in rev-vdW-DF2, 0.48 eV (56%) in RPBE. Of 5 differences over 0.3 eV between those cases, r²SCAN+rVV10 had the right sign in 3, and was off by 0.45 eV (55%) on average. One reference was measured in supercritical CO₂, and one is our slope through two measured rates. No barrier of a metal precursor, or on a nitride, was checked. As a rough test of energies, one molecule's ligand exchanges in r²SCAN+rVV10 released this share of a whole cycle's measured heat, which includes the film's condensation: 72% for Al₂O₃. These checks, and any counts of repeated searches, are from calculations in our DFT code, another code. On our DFT code's structures for 81 cases, VASP's barriers and energies differed from that code's by a mean 0.016 eV in r²SCAN+rVV10 (1.4% of their mean size), by 0.009 eV or less in HSE06-D3(BJ) and RPBE (under 1%), and by 0.031 eV in rev-vdW-DF2 (3%). In the 38 quickest of 64 cases that were repeated whole, r²SCAN+rVV10's values differed by a median 0.013 eV (1%). But three of those searches ended with another path or site, and had values up to fourfold, or 1.5 eV, apart. RPBE has no dispersion term, so can put a state that dispersion binds, as it does a large adsorbed molecule, far too high. The methods' agreement is therefore also counted without it. A value “on a cluster” is a hybrid's on the slab, corrected to the named method on a cluster that is cut from it, and so isn't independent of that hybrid's."], "members": [{"member": "Ge", "r²SCAN+rVV10": -0.9, "CCSD(T) on a cluster": -0.72, "HSE06-D3(BJ)": -0.83, "rev-vdW-DF2": -0.82, "RPBE": -0.29, "ωB97M-V on a cluster": -0.81}, {"member": "Sn", "note": "Its own record lists a doubt.", "r²SCAN+rVV10": -1.34, "CCSD(T) on a cluster": -1.3, "HSE06-D3(BJ)": -1.36, "rev-vdW-DF2": -1.27, "RPBE": -0.97, "ωB97M-V on a cluster": -1.29}], "agreement": {"margin": 0.03, "all methods but CCSD(T) on a cluster and RPBE and ωB97M-V on a cluster": {"on_each_member's_sign": {"agree": 2, "disagree": 0}, "on_each_pair's_order": {"agree": 1, "disagree": 0}}, "all methods": {"on_each_member's_sign": {"agree": 2, "disagree": 0}, "on_each_pair's_order": {"agree": 1, "disagree": 0}}, "HSE06-D3(BJ) against r²SCAN+rVV10": {"on_each_member's_sign": {"agree": 2, "disagree": 0}, "on_each_pair's_order": {"agree": 1, "disagree": 0}, "mean_difference": 0.025, "mean_absolute_difference_as_percent_of_the_mean_size": 4.0, "mean_absolute_difference_in_changes_between_members_as_percent_of_their_mean_size": 20.5}, "rev-vdW-DF2 against r²SCAN+rVV10": {"on_each_member's_sign": {"agree": 2, "disagree": 0}, "on_each_pair's_order": {"agree": 1, "disagree": 0}, "mean_difference": 0.075, "mean_absolute_difference_as_percent_of_the_mean_size": 6.7, "mean_absolute_difference_in_changes_between_members_as_percent_of_their_mean_size": 2.3}, "CCSD(T) on a cluster against r²SCAN+rVV10": {"on_each_member's_sign": {"agree": 2, "disagree": 0}, "on_each_pair's_order": {"agree": 1, "disagree": 0}, "mean_difference": 0.11, "mean_absolute_difference_as_percent_of_the_mean_size": 9.8, "mean_absolute_difference_in_changes_between_members_as_percent_of_their_mean_size": 31.8}, "RPBE against r²SCAN+rVV10": {"on_each_member's_sign": {"agree": 2, "disagree": 0}, "on_each_pair's_order": {"agree": 1, "disagree": 0}, "mean_difference": 0.49, "mean_absolute_difference_as_percent_of_the_mean_size": 43.8, "mean_absolute_difference_in_changes_between_members_as_percent_of_their_mean_size": 54.5}, "ωB97M-V on a cluster against r²SCAN+rVV10": {"on_each_member's_sign": {"agree": 2, "disagree": 0}, "on_each_pair's_order": {"agree": 1, "disagree": 0}, "mean_difference": 0.07, "mean_absolute_difference_as_percent_of_the_mean_size": 6.2, "mean_absolute_difference_in_changes_between_members_as_percent_of_their_mean_size": 9.1}}}, {"quantity": "the reaction energy, in eV", "methods_and_checks": ["Plane-wave PAW DFT on slabs in VASP 6.6.1, with no zero-point terms. A learned potential proposed the structures, r²SCAN+rVV10 converged them, and any other method is a single point on those. This sort of step missed our check against measurements. Against 4 measured apparent activation energies, of silanes with silica's OH and of water with Al–CH₃, with zero-point terms added, r²SCAN+rVV10 was off by 0.27 eV on average (31% of their mean size), and too low in 2. On the same structures the error was 0.26 eV (30%) in HSE06-D3(BJ), 0.28 eV (33%) in rev-vdW-DF2, 0.48 eV (56%) in RPBE. Of 5 differences over 0.3 eV between those cases, r²SCAN+rVV10 had the right sign in 3, and was off by 0.45 eV (55%) on average. One reference was measured in supercritical CO₂, and one is our slope through two measured rates. No barrier of a metal precursor, or on a nitride, was checked. As a rough test of energies, one molecule's ligand exchanges in r²SCAN+rVV10 released this share of a whole cycle's measured heat, which includes the film's condensation: 72% for Al₂O₃. These checks, and any counts of repeated searches, are from calculations in our DFT code, another code. On our DFT code's structures for 81 cases, VASP's barriers and energies differed from that code's by a mean 0.016 eV in r²SCAN+rVV10 (1.4% of their mean size), by 0.009 eV or less in HSE06-D3(BJ) and RPBE (under 1%), and by 0.031 eV in rev-vdW-DF2 (3%). In the 38 quickest of 64 cases that were repeated whole, r²SCAN+rVV10's values differed by a median 0.013 eV (1%). But three of those searches ended with another path or site, and had values up to fourfold, or 1.5 eV, apart. RPBE has no dispersion term, so can put a state that dispersion binds, as it does a large adsorbed molecule, far too high. The methods' agreement is therefore also counted without it. A value “on a cluster” is a hybrid's on the slab, corrected to the named method on a cluster that is cut from it, and so isn't independent of that hybrid's."], "members": [{"member": "Ge", "r²SCAN+rVV10": 0.2, "CCSD(T) on a cluster": 0.16, "HSE06-D3(BJ)": 0.19, "rev-vdW-DF2": 0.19, "RPBE": 0.25, "ωB97M-V on a cluster": 0.2}, {"member": "Sn", "note": "Its own record lists a doubt.", "r²SCAN+rVV10": 0.45, "HSE06-D3(BJ)": 0.42, "rev-vdW-DF2": 0.4, "RPBE": 0.32}], "agreement": {"margin": 0.03, "all methods but CCSD(T) on a cluster and RPBE and ωB97M-V on a cluster": {"on_each_member's_sign": {"agree": 2, "disagree": 0}, "on_each_pair's_order": {"agree": 1, "disagree": 0}}, "all methods": {"on_each_member's_sign": {"agree": 2, "disagree": 0}, "on_each_pair's_order": {"agree": 1, "disagree": 0}}, "HSE06-D3(BJ) against r²SCAN+rVV10": {"on_each_member's_sign": {"agree": 2, "disagree": 0}, "on_each_pair's_order": {"agree": 1, "disagree": 0}, "mean_difference": -0.02, "mean_absolute_difference_as_percent_of_the_mean_size": 6.2, "mean_absolute_difference_in_changes_between_members_as_percent_of_their_mean_size": 8.0}, "rev-vdW-DF2 against r²SCAN+rVV10": {"on_each_member's_sign": {"agree": 2, "disagree": 0}, "on_each_pair's_order": {"agree": 1, "disagree": 0}, "mean_difference": -0.03, "mean_absolute_difference_as_percent_of_the_mean_size": 9.2, "mean_absolute_difference_in_changes_between_members_as_percent_of_their_mean_size": 16.0}, "RPBE against r²SCAN+rVV10": {"on_each_member's_sign": {"agree": 2, "disagree": 0}, "on_each_pair's_order": {"agree": 1, "disagree": 0}, "mean_difference": -0.04, "mean_absolute_difference_as_percent_of_the_mean_size": 27.7, "mean_absolute_difference_in_changes_between_members_as_percent_of_their_mean_size": 72.0}}}]}